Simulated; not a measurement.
{"formula": "Cs3NaNp2O9", "space_group": "P-3m1", "property": "relaxed structure and formation energy", "method": {"name": "r²SCAN", "program": "dft", "known_error": "On compounds of Pa to Cm in our tests, with or without rVV10, it missed over 50 measured formation enthalpies by 0.07 to 0.08 eV per atom and 147 volumes by 2.2% on average."}, "notes": ["A learned potential took the relaxation's first steps, and DFT finished it. No distortion of lower symmetry was looked for, except any that an order of spins or orbitals brings, so the crystal may be unstable against one.", "The values with spin–orbit coupling rest on a further run, with no atom moved. All the others leave it out. With Pa to Cm we haven't tested the coupling's effect on the formation energy against measurement, and it can differ much between functionals and between programs.", "The hull is built from a list of measured and predicted phases of these elements, in the same method. Most of those were relaxed by a learned potential and then loosely by DFT, which in a few left the potential's cell as it was.", "In our tests the cohesive energies of Th to Cm missed by up to 1 eV per atom.", "A label such as Cs1 counts that element's sites, in the structure's order.", "The formation energy is relative to bcc Cs, bcc Na, α-Np and O₂ molecules.", "Our list of phases has no other structure of this formula, so none was compared.", "Neptunium has no stable isotope, so this crystal is radioactive.", "Where empty 5f levels set the gap, that in r²SCAN can be far narrower than a hybrid functional's, and we haven't tested it against measurement.", "With spin–orbit coupling a gap in r²SCAN is usually too narrow, so it needn't be nearer the real one than the gap without."], "structure": {"cell": {"a": 6.277, "c": 7.759}, "sites": [["Cs", "1a", 0, 0, 0], ["Cs", "2d", "1/3", "2/3", 0.3513], ["Na", "1b", 0, 0, 0.5], ["Np", "2d", "1/3", "2/3", 0.8478], ["O", "3e", 0.5, 0, 0], ["O", "6i", 0.1888, 0.8112, 0.704]], "relaxed_in": "r²SCAN", "before_relaxation": {"source": "a calculated one from the Alexandria database", "space_group": "P-3m1", "cell": {"a": 6.345, "c": 7.851}, "sites": [["Cs", "1a", 0, 0, 0], ["Cs", "2d", "1/3", "2/3", 0.3517], ["Na", "1b", 0, 0, 0.5], ["Np", "2d", "1/3", "2/3", 0.8493], ["O", "3e", 0.5, 0, 0], ["O", "6i", 0.1891, 0.8109, 0.7051]]}}, "values": {"formation_energy_eV_per_atom": -2.432, "energy_above_hull_meV_per_atom": 85, "cohesive_energy_eV_per_atom": 4.93, "band_gap_eV": 1.15, "gap_is_direct": true, "least_direct_gap_eV": 1.15, "density_g_per_cm3": 6.52, "volume_Å3_per_atom": 17.65, "magnetic_order": "none", "formation_energy_with_spin_orbit_eV_per_atom": -2.477, "band_gap_with_spin_orbit_eV": 0.62, "least_direct_gap_with_spin_orbit_eV": 0.62, "dimensions_of_bonding": 3, "is_polar": false, "nearest_neighbours_Å": {"Np–O": 1.93, "Na–O": 2.59, "Cs–O": 3.08}, "neighbours": {"Cs1": "12 O (6 at 3.08 and 6 at 3.14 Å) [CsO₁₂ cuboctahedron]", "Cs2": "12 O (3 at 3.16, 6 at 3.18 and 3 at 3.27 Å) [distorted CsO₁₂ cuboctahedron]", "Na": "6 O at 2.59 Å [NaO₆ octahedron, angles 87 to 93°]", "Np": "6 O (3 at 1.93 and 3 at 2.16 Å) [NpO₆ octahedron, uneven bonds]", "O1": "2 Np at 2.16 Å (180° apart) and 4 Cs (2 at 3.14 and 2 at 3.27 Å)", "O2": "1 Np at 1.93 Å, 1 Na at 2.59 Å and 4 Cs (1 at 3.08, 1 at 3.16 and 2 at 3.18 Å)"}, "shortest_distances_of_other_pairs_Å": {"Cs–Na": 3.8, "Cs–Np": 3.81}, "lowest_mixture_of_other_formulas": [{"formula": "Cs2NpO4", "space_group": "I4/mmm", "share_of_atoms": 0.7, "formation_energy_eV_per_atom": -2.701, "structure_is_from": "the Materials Project"}, {"formula": "Na2NpO4", "space_group": "Pbam", "share_of_atoms": 0.233, "formation_energy_eV_per_atom": -2.678, "structure_is_by_analogy": true}, {"formula": "O2", "space_group": "C2/m", "share_of_atoms": 0.067, "formation_energy_eV_per_atom": -0.028, "structure_is_from": "the Materials Project"}], "energy_above_that_mixture_meV_per_atom": 85}, "notes_on_the_results": {"notes": ["Through its 6 O, Na shares corners with 6 Np. Through its 6 O, Np shares corners with 3 Na and 3 Np (Np–O–Np 180°). That count leaves out Cs.", "No moments survive from a start with parallel spins.", "The band gap is direct, at A."]}, "run_times": {"relaxation_and_ground_state": ["The learned potential PET-OMat, first guess at the structure, which DFT may not use (15 atoms): 9 s on 4 vCPUs (AMD EPYC).", "r²SCAN single point, 3 runs (15 atoms): from 8 s (36 k-points) to 36 s (144 k-points) on 4 vCPUs, summing to 77 s.", "r²SCAN single point (15 atoms, 36 k-points, spin-polarised): 13 s on 16 vCPUs (AMD EPYC).", "r²SCAN relaxation (15 atoms, 36 k-points, 5 steps): 31 s on 4 vCPUs (Intel Xeon).", "r²SCAN single point with band energies, 2 runs (15 atoms, 36 k-points): 21 s (bands at 26 k-points) and 28 s (bands at 51 k-points) on 4 vCPUs (Intel Xeon).", "r²SCAN+SOC single point with band energies, 2 runs (15 atoms, 36 k-points): 33 s (bands at 9 k-points) and 1.8 min (with a search for the band edges over many further k-points) on 16 vCPUs (Intel Xeon).", "Together these used 52 vCPU-minutes."]}}